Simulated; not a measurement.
{"series": "on several surfaces: first SiMeCl₃ binds at X–H and loses Cl as HCl; and in this step NH₃ replaces the grafted group's Cl with NH₂, releasing HCl", "what_changes": "the surface", "about": "These values are gathered from the members' own records, and the series may have further members that aren't given here. A pair of members is compared in the methods that have both. The methods disagree on it if two put it in opposite orders, each by more than any stated margin, and it's otherwise too close to tell if one is within that margin. Signs are counted likewise. A percentage is null where the mean size is within the margin. Agreement between methods doesn't show that they're right.", "quantities": [{"quantity": "the barrier from the lowest earlier minimum on the surface to the saddle, in eV", "methods_and_checks": ["Plane-wave PAW DFT on slabs in VASP 6.6.1, with no zero-point terms. A learned potential proposed the structures, r²SCAN+rVV10 converged them, and any other method is a single point on those. This sort of step missed our check against measurements. Against 4 measured apparent activation energies, of silanes with silica's OH and of water with Al–CH₃, with zero-point terms added, r²SCAN+rVV10 was off by 0.27 eV on average (31% of their mean size), and too low in 2. On the same structures the error was 0.26 eV (30%) in HSE06-D3(BJ), 0.28 eV (33%) in rev-vdW-DF2, 0.48 eV (56%) in RPBE. Of 5 differences over 0.3 eV between those cases, r²SCAN+rVV10 had the right sign in 3, and was off by 0.45 eV (55%) on average. One reference was measured in supercritical CO₂, and one is our slope through two measured rates. No barrier of a metal precursor, or on a nitride, was checked. As a rough test of energies, one molecule's ligand exchanges in r²SCAN+rVV10 released this share of a whole cycle's measured heat, which includes the film's condensation: 72% for Al₂O₃. These checks, and any counts of repeated searches, are from calculations in our DFT code, another code. On our DFT code's structures for 81 cases, VASP's barriers and energies differed from that code's by a mean 0.016 eV in r²SCAN+rVV10 (1.4% of their mean size), by 0.009 eV or less in HSE06-D3(BJ) and RPBE (under 1%), and by 0.031 eV in rev-vdW-DF2 (3%). In the 38 quickest of 64 cases that were repeated whole, r²SCAN+rVV10's values differed by a median 0.013 eV (1%). But three of those searches ended with another path or site, and had values up to fourfold, or 1.5 eV, apart. RPBE has no dispersion term, so can put a state that dispersion binds, as it does a large adsorbed molecule, far too high. The methods' agreement is therefore also counted without it. A value “on a cluster” is a hybrid's on the slab, corrected to the named method on a cluster that is cut from it, and so isn't independent of that hybrid's."], "members": [{"member": "α-cristobalite SiO₂(101) with 4.9 single silanols per nm²", "r²SCAN+rVV10": 0.7, "CCSD(T) on a cluster": 0.79, "HSE06-D3(BJ)": 0.75, "rev-vdW-DF2": 0.7, "RPBE": 1.01, "ωB97M-V on a cluster": 0.77}, {"member": "β-Si₃N₄(0001) with 6.0 NH₂ and 6.0 NH per nm²", "r²SCAN+rVV10": 0.58, "CCSD(T) on a cluster": 0.79, "HSE06-D3(BJ)": 0.62, "rev-vdW-DF2": 0.51, "RPBE": 0.76, "ωB97M-V on a cluster": 0.73}], "agreement": {"margin": 0.03, "all methods but CCSD(T) on a cluster and RPBE and ωB97M-V on a cluster": {"on_each_member's_sign": {"agree": 2, "disagree": 0}, "on_each_pair's_order": {"agree": 1, "disagree": 0}}, "all methods": {"on_each_member's_sign": {"agree": 2, "disagree": 0}, "on_each_pair's_order": {"agree": 0, "disagree": 0, "too_close_to_tell": 1}}, "HSE06-D3(BJ) against r²SCAN+rVV10": {"on_each_member's_sign": {"agree": 2, "disagree": 0}, "on_each_pair's_order": {"agree": 1, "disagree": 0}, "mean_difference": 0.045, "mean_absolute_difference_as_percent_of_the_mean_size": 7.0, "mean_absolute_difference_in_changes_between_members_as_percent_of_their_mean_size": 8.3}, "rev-vdW-DF2 against r²SCAN+rVV10": {"on_each_member's_sign": {"agree": 2, "disagree": 0}, "on_each_pair's_order": {"agree": 1, "disagree": 0}, "mean_difference": -0.035, "mean_absolute_difference_as_percent_of_the_mean_size": 5.5, "mean_absolute_difference_in_changes_between_members_as_percent_of_their_mean_size": 58.3}, "CCSD(T) on a cluster against r²SCAN+rVV10": {"on_each_member's_sign": {"agree": 2, "disagree": 0}, "on_each_pair's_order": {"agree": 0, "disagree": 0, "too_close_to_tell": 1}, "mean_difference": 0.15, "mean_absolute_difference_as_percent_of_the_mean_size": 23.4, "mean_absolute_difference_in_changes_between_members_as_percent_of_their_mean_size": 100.0}, "RPBE against r²SCAN+rVV10": {"on_each_member's_sign": {"agree": 2, "disagree": 0}, "on_each_pair's_order": {"agree": 1, "disagree": 0}, "mean_difference": 0.245, "mean_absolute_difference_as_percent_of_the_mean_size": 38.3, "mean_absolute_difference_in_changes_between_members_as_percent_of_their_mean_size": 108.3}, "ωB97M-V on a cluster against r²SCAN+rVV10": {"on_each_member's_sign": {"agree": 2, "disagree": 0}, "on_each_pair's_order": {"agree": 1, "disagree": 0}, "mean_difference": 0.11, "mean_absolute_difference_as_percent_of_the_mean_size": 17.2, "mean_absolute_difference_in_changes_between_members_as_percent_of_their_mean_size": 66.7}}}, {"quantity": "the largest rise on the whole way from the reactants to the products, any desorption included, in eV", "methods_and_checks": ["Plane-wave PAW DFT on slabs in VASP 6.6.1, with no zero-point terms. A learned potential proposed the structures, r²SCAN+rVV10 converged them, and any other method is a single point on those. This sort of step missed our check against measurements. Against 4 measured apparent activation energies, of silanes with silica's OH and of water with Al–CH₃, with zero-point terms added, r²SCAN+rVV10 was off by 0.27 eV on average (31% of their mean size), and too low in 2. On the same structures the error was 0.26 eV (30%) in HSE06-D3(BJ), 0.28 eV (33%) in rev-vdW-DF2, 0.48 eV (56%) in RPBE. Of 5 differences over 0.3 eV between those cases, r²SCAN+rVV10 had the right sign in 3, and was off by 0.45 eV (55%) on average. One reference was measured in supercritical CO₂, and one is our slope through two measured rates. No barrier of a metal precursor, or on a nitride, was checked. As a rough test of energies, one molecule's ligand exchanges in r²SCAN+rVV10 released this share of a whole cycle's measured heat, which includes the film's condensation: 72% for Al₂O₃. These checks, and any counts of repeated searches, are from calculations in our DFT code, another code. On our DFT code's structures for 81 cases, VASP's barriers and energies differed from that code's by a mean 0.016 eV in r²SCAN+rVV10 (1.4% of their mean size), by 0.009 eV or less in HSE06-D3(BJ) and RPBE (under 1%), and by 0.031 eV in rev-vdW-DF2 (3%). In the 38 quickest of 64 cases that were repeated whole, r²SCAN+rVV10's values differed by a median 0.013 eV (1%). But three of those searches ended with another path or site, and had values up to fourfold, or 1.5 eV, apart. RPBE has no dispersion term, so can put a state that dispersion binds, as it does a large adsorbed molecule, far too high. The methods' agreement is therefore also counted without it. A value “on a cluster” is a hybrid's on the slab, corrected to the named method on a cluster that is cut from it, and so isn't independent of that hybrid's."], "members": [{"member": "α-cristobalite SiO₂(101) with 4.9 single silanols per nm²", "r²SCAN+rVV10": 0.89, "CCSD(T) on a cluster": 0.81, "HSE06-D3(BJ)": 0.9, "rev-vdW-DF2": 0.88, "RPBE": 1.01, "ωB97M-V on a cluster": 0.84}, {"member": "β-Si₃N₄(0001) with 6.0 NH₂ and 6.0 NH per nm²", "r²SCAN+rVV10": 1.24, "CCSD(T) on a cluster": 1.07, "HSE06-D3(BJ)": 1.26, "rev-vdW-DF2": 1.16, "RPBE": 0.92, "ωB97M-V on a cluster": 1.14}], "agreement": {"margin": 0.03, "all methods but CCSD(T) on a cluster and RPBE and ωB97M-V on a cluster": {"on_each_member's_sign": {"agree": 2, "disagree": 0}, "on_each_pair's_order": {"agree": 1, "disagree": 0}}, "all methods": {"on_each_member's_sign": {"agree": 2, "disagree": 0}, "on_each_pair's_order": {"agree": 0, "disagree": 1}}, "HSE06-D3(BJ) against r²SCAN+rVV10": {"on_each_member's_sign": {"agree": 2, "disagree": 0}, "on_each_pair's_order": {"agree": 1, "disagree": 0}, "mean_difference": 0.015, "mean_absolute_difference_as_percent_of_the_mean_size": 1.4, "mean_absolute_difference_in_changes_between_members_as_percent_of_their_mean_size": 2.9}, "rev-vdW-DF2 against r²SCAN+rVV10": {"on_each_member's_sign": {"agree": 2, "disagree": 0}, "on_each_pair's_order": {"agree": 1, "disagree": 0}, "mean_difference": -0.045, "mean_absolute_difference_as_percent_of_the_mean_size": 4.2, "mean_absolute_difference_in_changes_between_members_as_percent_of_their_mean_size": 20.0}, "CCSD(T) on a cluster against r²SCAN+rVV10": {"on_each_member's_sign": {"agree": 2, "disagree": 0}, "on_each_pair's_order": {"agree": 1, "disagree": 0}, "mean_difference": -0.125, "mean_absolute_difference_as_percent_of_the_mean_size": 11.7, "mean_absolute_difference_in_changes_between_members_as_percent_of_their_mean_size": 25.7}, "RPBE against r²SCAN+rVV10": {"on_each_member's_sign": {"agree": 2, "disagree": 0}, "on_each_pair's_order": {"agree": 0, "disagree": 1}, "mean_difference": -0.1, "mean_absolute_difference_as_percent_of_the_mean_size": 20.7, "mean_absolute_difference_in_changes_between_members_as_percent_of_their_mean_size": 125.7}, "ωB97M-V on a cluster against r²SCAN+rVV10": {"on_each_member's_sign": {"agree": 2, "disagree": 0}, "on_each_pair's_order": {"agree": 1, "disagree": 0}, "mean_difference": -0.075, "mean_absolute_difference_as_percent_of_the_mean_size": 7.0, "mean_absolute_difference_in_changes_between_members_as_percent_of_their_mean_size": 14.3}}}, {"quantity": "the saddle's energy from the gas, in eV", "methods_and_checks": ["Plane-wave PAW DFT on slabs in VASP 6.6.1, with no zero-point terms. A learned potential proposed the structures, r²SCAN+rVV10 converged them, and any other method is a single point on those. This sort of step missed our check against measurements. Against 4 measured apparent activation energies, of silanes with silica's OH and of water with Al–CH₃, with zero-point terms added, r²SCAN+rVV10 was off by 0.27 eV on average (31% of their mean size), and too low in 2. On the same structures the error was 0.26 eV (30%) in HSE06-D3(BJ), 0.28 eV (33%) in rev-vdW-DF2, 0.48 eV (56%) in RPBE. Of 5 differences over 0.3 eV between those cases, r²SCAN+rVV10 had the right sign in 3, and was off by 0.45 eV (55%) on average. One reference was measured in supercritical CO₂, and one is our slope through two measured rates. No barrier of a metal precursor, or on a nitride, was checked. As a rough test of energies, one molecule's ligand exchanges in r²SCAN+rVV10 released this share of a whole cycle's measured heat, which includes the film's condensation: 72% for Al₂O₃. These checks, and any counts of repeated searches, are from calculations in our DFT code, another code. On our DFT code's structures for 81 cases, VASP's barriers and energies differed from that code's by a mean 0.016 eV in r²SCAN+rVV10 (1.4% of their mean size), by 0.009 eV or less in HSE06-D3(BJ) and RPBE (under 1%), and by 0.031 eV in rev-vdW-DF2 (3%). In the 38 quickest of 64 cases that were repeated whole, r²SCAN+rVV10's values differed by a median 0.013 eV (1%). But three of those searches ended with another path or site, and had values up to fourfold, or 1.5 eV, apart. RPBE has no dispersion term, so can put a state that dispersion binds, as it does a large adsorbed molecule, far too high. The methods' agreement is therefore also counted without it. A value “on a cluster” is a hybrid's on the slab, corrected to the named method on a cluster that is cut from it, and so isn't independent of that hybrid's."], "members": [{"member": "α-cristobalite SiO₂(101) with 4.9 single silanols per nm²", "r²SCAN+rVV10": -0.04, "CCSD(T) on a cluster": 0.14, "HSE06-D3(BJ)": 0.03, "rev-vdW-DF2": -0.04, "RPBE": 0.62, "ωB97M-V on a cluster": 0.12}, {"member": "β-Si₃N₄(0001) with 6.0 NH₂ and 6.0 NH per nm²", "r²SCAN+rVV10": 0.26, "CCSD(T) on a cluster": 0.52, "HSE06-D3(BJ)": 0.33, "rev-vdW-DF2": 0.26, "RPBE": 0.92, "ωB97M-V on a cluster": 0.45}], "agreement": {"margin": 0.03, "all methods but CCSD(T) on a cluster and RPBE and ωB97M-V on a cluster": {"on_each_member's_sign": {"agree": 1, "disagree": 0, "too_close_to_tell": 1}, "on_each_pair's_order": {"agree": 1, "disagree": 0}}, "all methods": {"on_each_member's_sign": {"agree": 1, "disagree": 1}, "on_each_pair's_order": {"agree": 1, "disagree": 0}}, "HSE06-D3(BJ) against r²SCAN+rVV10": {"on_each_member's_sign": {"agree": 1, "disagree": 0, "too_close_to_tell": 1}, "on_each_pair's_order": {"agree": 1, "disagree": 0}, "mean_difference": 0.07, "mean_absolute_difference_as_percent_of_the_mean_size": 46.7, "mean_absolute_difference_in_changes_between_members_as_percent_of_their_mean_size": 0.0}, "rev-vdW-DF2 against r²SCAN+rVV10": {"on_each_member's_sign": {"agree": 2, "disagree": 0}, "on_each_pair's_order": {"agree": 1, "disagree": 0}, "mean_difference": 0.0, "mean_absolute_difference_as_percent_of_the_mean_size": 0.0, "mean_absolute_difference_in_changes_between_members_as_percent_of_their_mean_size": 0.0}, "CCSD(T) on a cluster against r²SCAN+rVV10": {"on_each_member's_sign": {"agree": 1, "disagree": 1}, "on_each_pair's_order": {"agree": 1, "disagree": 0}, "mean_difference": 0.22, "mean_absolute_difference_as_percent_of_the_mean_size": 146.7, "mean_absolute_difference_in_changes_between_members_as_percent_of_their_mean_size": 26.7}, "RPBE against r²SCAN+rVV10": {"on_each_member's_sign": {"agree": 1, "disagree": 1}, "on_each_pair's_order": {"agree": 1, "disagree": 0}, "mean_difference": 0.66, "mean_absolute_difference_as_percent_of_the_mean_size": 440.0, "mean_absolute_difference_in_changes_between_members_as_percent_of_their_mean_size": 0.0}, "ωB97M-V on a cluster against r²SCAN+rVV10": {"on_each_member's_sign": {"agree": 1, "disagree": 1}, "on_each_pair's_order": {"agree": 1, "disagree": 0}, "mean_difference": 0.175, "mean_absolute_difference_as_percent_of_the_mean_size": 116.7, "mean_absolute_difference_in_changes_between_members_as_percent_of_their_mean_size": 10.0}}}, {"quantity": "the adsorption energy, in eV", "methods_and_checks": ["Plane-wave PAW DFT on slabs in VASP 6.6.1, with no zero-point terms. A learned potential proposed the structures, r²SCAN+rVV10 converged them, and any other method is a single point on those. This sort of step missed our check against measurements. Against 4 measured apparent activation energies, of silanes with silica's OH and of water with Al–CH₃, with zero-point terms added, r²SCAN+rVV10 was off by 0.27 eV on average (31% of their mean size), and too low in 2. On the same structures the error was 0.26 eV (30%) in HSE06-D3(BJ), 0.28 eV (33%) in rev-vdW-DF2, 0.48 eV (56%) in RPBE. Of 5 differences over 0.3 eV between those cases, r²SCAN+rVV10 had the right sign in 3, and was off by 0.45 eV (55%) on average. One reference was measured in supercritical CO₂, and one is our slope through two measured rates. No barrier of a metal precursor, or on a nitride, was checked. As a rough test of energies, one molecule's ligand exchanges in r²SCAN+rVV10 released this share of a whole cycle's measured heat, which includes the film's condensation: 72% for Al₂O₃. These checks, and any counts of repeated searches, are from calculations in our DFT code, another code. On our DFT code's structures for 81 cases, VASP's barriers and energies differed from that code's by a mean 0.016 eV in r²SCAN+rVV10 (1.4% of their mean size), by 0.009 eV or less in HSE06-D3(BJ) and RPBE (under 1%), and by 0.031 eV in rev-vdW-DF2 (3%). In the 38 quickest of 64 cases that were repeated whole, r²SCAN+rVV10's values differed by a median 0.013 eV (1%). But three of those searches ended with another path or site, and had values up to fourfold, or 1.5 eV, apart. RPBE has no dispersion term, so can put a state that dispersion binds, as it does a large adsorbed molecule, far too high. The methods' agreement is therefore also counted without it. A value “on a cluster” is a hybrid's on the slab, corrected to the named method on a cluster that is cut from it, and so isn't independent of that hybrid's."], "members": [{"member": "α-cristobalite SiO₂(101) with 4.9 single silanols per nm²", "r²SCAN+rVV10": -0.74, "CCSD(T) on a cluster": -0.65, "HSE06-D3(BJ)": -0.72, "rev-vdW-DF2": -0.74, "RPBE": -0.4, "ωB97M-V on a cluster": -0.66}, {"member": "β-Si₃N₄(0001) with 6.0 NH₂ and 6.0 NH per nm²", "r²SCAN+rVV10": -0.32, "CCSD(T) on a cluster": -0.27, "HSE06-D3(BJ)": -0.29, "rev-vdW-DF2": -0.24, "RPBE": 0.16, "ωB97M-V on a cluster": -0.27}], "agreement": {"margin": 0.03, "all methods but CCSD(T) on a cluster and RPBE and ωB97M-V on a cluster": {"on_each_member's_sign": {"agree": 2, "disagree": 0}, "on_each_pair's_order": {"agree": 1, "disagree": 0}}, "all methods": {"on_each_member's_sign": {"agree": 1, "disagree": 1}, "on_each_pair's_order": {"agree": 1, "disagree": 0}}, "HSE06-D3(BJ) against r²SCAN+rVV10": {"on_each_member's_sign": {"agree": 2, "disagree": 0}, "on_each_pair's_order": {"agree": 1, "disagree": 0}, "mean_difference": 0.025, "mean_absolute_difference_as_percent_of_the_mean_size": 4.7, "mean_absolute_difference_in_changes_between_members_as_percent_of_their_mean_size": 2.4}, "rev-vdW-DF2 against r²SCAN+rVV10": {"on_each_member's_sign": {"agree": 2, "disagree": 0}, "on_each_pair's_order": {"agree": 1, "disagree": 0}, "mean_difference": 0.04, "mean_absolute_difference_as_percent_of_the_mean_size": 7.5, "mean_absolute_difference_in_changes_between_members_as_percent_of_their_mean_size": 19.0}, "CCSD(T) on a cluster against r²SCAN+rVV10": {"on_each_member's_sign": {"agree": 2, "disagree": 0}, "on_each_pair's_order": {"agree": 1, "disagree": 0}, "mean_difference": 0.07, "mean_absolute_difference_as_percent_of_the_mean_size": 13.2, "mean_absolute_difference_in_changes_between_members_as_percent_of_their_mean_size": 9.5}, "RPBE against r²SCAN+rVV10": {"on_each_member's_sign": {"agree": 1, "disagree": 1}, "on_each_pair's_order": {"agree": 1, "disagree": 0}, "mean_difference": 0.41, "mean_absolute_difference_as_percent_of_the_mean_size": 77.4, "mean_absolute_difference_in_changes_between_members_as_percent_of_their_mean_size": 33.3}, "ωB97M-V on a cluster against r²SCAN+rVV10": {"on_each_member's_sign": {"agree": 2, "disagree": 0}, "on_each_pair's_order": {"agree": 1, "disagree": 0}, "mean_difference": 0.065, "mean_absolute_difference_as_percent_of_the_mean_size": 12.3, "mean_absolute_difference_in_changes_between_members_as_percent_of_their_mean_size": 7.1}}}, {"quantity": "the reaction energy, in eV", "methods_and_checks": ["Plane-wave PAW DFT on slabs in VASP 6.6.1, with no zero-point terms. A learned potential proposed the structures, r²SCAN+rVV10 converged them, and any other method is a single point on those. This sort of step missed our check against measurements. Against 4 measured apparent activation energies, of silanes with silica's OH and of water with Al–CH₃, with zero-point terms added, r²SCAN+rVV10 was off by 0.27 eV on average (31% of their mean size), and too low in 2. On the same structures the error was 0.26 eV (30%) in HSE06-D3(BJ), 0.28 eV (33%) in rev-vdW-DF2, 0.48 eV (56%) in RPBE. Of 5 differences over 0.3 eV between those cases, r²SCAN+rVV10 had the right sign in 3, and was off by 0.45 eV (55%) on average. One reference was measured in supercritical CO₂, and one is our slope through two measured rates. No barrier of a metal precursor, or on a nitride, was checked. As a rough test of energies, one molecule's ligand exchanges in r²SCAN+rVV10 released this share of a whole cycle's measured heat, which includes the film's condensation: 72% for Al₂O₃. These checks, and any counts of repeated searches, are from calculations in our DFT code, another code. On our DFT code's structures for 81 cases, VASP's barriers and energies differed from that code's by a mean 0.016 eV in r²SCAN+rVV10 (1.4% of their mean size), by 0.009 eV or less in HSE06-D3(BJ) and RPBE (under 1%), and by 0.031 eV in rev-vdW-DF2 (3%). In the 38 quickest of 64 cases that were repeated whole, r²SCAN+rVV10's values differed by a median 0.013 eV (1%). But three of those searches ended with another path or site, and had values up to fourfold, or 1.5 eV, apart. RPBE has no dispersion term, so can put a state that dispersion binds, as it does a large adsorbed molecule, far too high. The methods' agreement is therefore also counted without it. A value “on a cluster” is a hybrid's on the slab, corrected to the named method on a cluster that is cut from it, and so isn't independent of that hybrid's."], "members": [{"member": "α-cristobalite SiO₂(101) with 4.9 single silanols per nm²", "r²SCAN+rVV10": 0.09, "HSE06-D3(BJ)": 0.14, "rev-vdW-DF2": 0.09, "RPBE": 0.23}, {"member": "β-Si₃N₄(0001) with 6.0 NH₂ and 6.0 NH per nm²", "r²SCAN+rVV10": 0.47, "CCSD(T) on a cluster": 0.44, "HSE06-D3(BJ)": 0.5, "rev-vdW-DF2": 0.47, "RPBE": 0.48, "ωB97M-V on a cluster": 0.46}], "agreement": {"margin": 0.03, "all methods but RPBE and CCSD(T) on a cluster and ωB97M-V on a cluster": {"on_each_member's_sign": {"agree": 2, "disagree": 0}, "on_each_pair's_order": {"agree": 1, "disagree": 0}}, "all methods": {"on_each_member's_sign": {"agree": 2, "disagree": 0}, "on_each_pair's_order": {"agree": 1, "disagree": 0}}, "HSE06-D3(BJ) against r²SCAN+rVV10": {"on_each_member's_sign": {"agree": 2, "disagree": 0}, "on_each_pair's_order": {"agree": 1, "disagree": 0}, "mean_difference": 0.04, "mean_absolute_difference_as_percent_of_the_mean_size": 14.3, "mean_absolute_difference_in_changes_between_members_as_percent_of_their_mean_size": 5.3}, "rev-vdW-DF2 against r²SCAN+rVV10": {"on_each_member's_sign": {"agree": 2, "disagree": 0}, "on_each_pair's_order": {"agree": 1, "disagree": 0}, "mean_difference": 0.0, "mean_absolute_difference_as_percent_of_the_mean_size": 0.0, "mean_absolute_difference_in_changes_between_members_as_percent_of_their_mean_size": 0.0}, "RPBE against r²SCAN+rVV10": {"on_each_member's_sign": {"agree": 2, "disagree": 0}, "on_each_pair's_order": {"agree": 1, "disagree": 0}, "mean_difference": 0.075, "mean_absolute_difference_as_percent_of_the_mean_size": 26.8, "mean_absolute_difference_in_changes_between_members_as_percent_of_their_mean_size": 34.2}}}]}